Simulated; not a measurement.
{"formula": "LaMoO4", "space_group": "C2/c", "property": "altermagnetism and spin splitting", "method": {"name": "r²SCAN+U (U = 2.7 eV on Mo)", "program": "dft", "known_error": "Its classing of a given order agreed with a second analysis for all 137 antiferromagnets in our tests, so it is as sure as the calculated order and structure."}, "notes": ["These values belong to the calculated collinear order, which may well not be the real one, and another order would have others.", "The remaining notes are on the crystal's structure and ground state.", "The gap in r²SCAN+U may be too narrow, but a U on Mo or W can also open a gap in a crystal that is really a metal.", "r²SCAN+U can choose the wrong magnetic order, or give one to a crystal that really has none.", "A U can give moments to a compound with one d electron that really has none, as it does the metal SrVO₃, and VO₂, whose ions really pair."], "caution": "The crystal's structure or ground state is in some doubt; see the notes after the results.", "values": {"is_altermagnet": false, "largest_spin_moment_within_a_sphere_μB": 0.48}, "structure": {"cell": {"a": 7.212, "b": 11.55, "c": 5.153, "beta": 129.7}, "sites": [["La", "4e", 0, 0.1333, 0.25], ["Mo", "4e", 0, 0.5966, 0.25], ["O", "8f", 0.1382, 0.2985, 0.6447], ["O", "8f", 0.2297, 0.4655, 0.187]], "relaxed_in": "r²SCAN+U (U = 2.7 eV on Mo)", "starting_structure": "a calculated one from the Alexandria database"}, "ground_state": {"method": "r²SCAN+U", "program": "dft", "energy_above_hull_meV_per_atom": 10, "magnetic_order": "antiferromagnetic"}, "notes_on_the_results": {"notes": ["In the calculated order, spins are opposed in half of the Mo–Mo pairs at 3.41 Å and in none at 4.51 Å. The real crystal's pattern can be another.", "It isn't an altermagnet, since a translation takes one spin's atoms to the other's, which makes the two spins' bands the same at every k-point. None of the orders that were searched is one.", "The remaining notes are on the crystal's structure and ground state.", "Learned potentials relaxed some other structures of this formula and put them higher, and DFT didn't calculate them, so one may still be lower.", "A U works against bonds between atoms of Mo or W, and favours moments in their place: in our tests with r²SCAN, it removed the pairs of MoO₂'s measured structure, and took the real La₂Mo₂O₇ from 9 to 67 meV per atom above the hull. Here such atoms have moments and lie near enough to bond, so those moments, the structure and any gap may be false, and the crystal may seem more stable than it is."]}}